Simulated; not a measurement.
{"formula": "HfTi2Ni9", "space_group": "P4/mmm", "property": "relaxed structure and formation energy", "method": {"name": "r²SCAN", "program": "dft", "known_error": "On alloys and other crystals with few anions or none in our tests, it missed measured formation enthalpies by 0.05 eV per atom and volumes by 1.5% on average. Its competing phases and elements may have used any of our builds. Put on one zero, their energies agreed within 0.13 meV per atom in nine of ten, but about one magnetic run in fifty ended in another state."}, "notes": ["A learned potential took the relaxation's first steps, and DFT finished it. No distortion of lower symmetry was looked for, except any that an order of spins or orbitals brings, so the crystal may be unstable against one.", "The values with spin–orbit coupling rest on a further run, with no atom moved. All the others leave it out.", "The hull is built from a list of measured and predicted phases of these elements, in the same method. Most of those were relaxed by a learned potential and then loosely by DFT, which in a few left the potential's cell as it was.", "In our tests the cohesive energies of 22 transition metals missed by 0.4 eV per atom on average, and a compound carries its elements' errors in proportion.", "The states at the Fermi level are averaged over about 0.1 eV.", "A label such as Ni1 counts that element's sites, in the structure's order.", "The formation energy is relative to hcp Hf, ω-Ti (lower in r²SCAN than its usual form) and ferromagnetic fcc Ni."], "structure": {"cell": {"a": 3.619, "c": 10.809}, "sites": [["Hf", "1a", 0, 0, 0], ["Ti", "2g", 0, 0, 0.3371], ["Ni", "1c", 0.5, 0.5, 0], ["Ni", "2e", 0, 0.5, 0.5], ["Ni", "2h", 0.5, 0.5, 0.3372], ["Ni", "4i", 0, 0.5, 0.1751]], "relaxed_in": "r²SCAN", "before_relaxation": {"source": "a calculated one from the Alexandria database", "space_group": "P4/mmm", "cell": {"a": 3.654, "c": 10.918}, "sites": [["Hf", "1a", 0, 0, 0], ["Ti", "2g", 0, 0, 0.3369], ["Ni", "1c", 0.5, 0.5, 0], ["Ni", "2e", 0, 0.5, 0.5], ["Ni", "2h", 0.5, 0.5, 0.337], ["Ni", "4i", 0, 0.5, 0.1746]]}}, "values": {"formation_energy_eV_per_atom": -0.45, "energy_above_hull_meV_per_atom": 27, "cohesive_energy_eV_per_atom": 5.25, "band_gap_eV": 0.0, "states_at_fermi_level_per_eV_per_atom": 0.16, "unenhanced_sommerfeld_coefficient_mJ_per_K2_per_mol_of_atoms": 0.39, "density_g_per_cm3": 9.41, "volume_Å3_per_atom": 11.8, "magnetic_order": "none", "formation_energy_with_spin_orbit_eV_per_atom": -0.452, "band_gap_with_spin_orbit_eV": 0.0, "states_at_fermi_level_with_spin_orbit_per_eV_per_atom": 0.16, "dimensions_of_bonding": 3, "is_polar": false, "nearest_neighbours_Å": {"Ni–Ni": 2.52, "Ti–Ni": 2.52, "Hf–Ni": 2.56}, "neighbours": {"Hf": "12 Ni (4 at 2.56 and 8 at 2.62 Å) [cuboctahedron]", "Ti": "12 Ni (8 at 2.52 and 4 at 2.56 Å) [cuboctahedron]", "Ni1": "4 Hf at 2.56 Å and 8 Ni at 2.62 Å [cuboctahedron]", "Ni2": "8 Ni (4 at 2.52 and 4 at 2.56 Å) and 4 Ti at 2.52 Å [cuboctahedron]", "Ni3": "8 Ni at 2.52 Å and 4 Ti at 2.56 Å [cuboctahedron]", "Ni4": "2 Ti at 2.52 Å, 8 Ni (2 at 2.52, 4 at 2.56 and 2 at 2.62 Å) and 2 Hf at 2.62 Å [cuboctahedron]"}, "shortest_distances_of_other_pairs_Å": {"Ti–Ti": 3.52, "Hf–Hf": 3.62, "Hf–Ti": 3.64}, "lowest_mixture_of_other_formulas": [{"formula": "TiNi3", "space_group": "P6_3/mmc", "share_of_atoms": 0.667, "formation_energy_eV_per_atom": -0.465, "structure_is_from": "the Materials Project"}, {"formula": "HfNi3", "space_group": "R-3m", "share_of_atoms": 0.333, "formation_energy_eV_per_atom": -0.498, "structure_is_from": "the Materials Project"}], "energy_above_that_mixture_meV_per_atom": 27}, "notes_on_the_results": {"notes": ["Another structure of this formula, one built by analogy in space group R-3m, lies 9 meV per atom below the crystal. That structure has a formation energy of −0.458 eV per atom and 11.8 Å³ per atom, and is listed with 12 atoms in its primitive cell. On its own mesh of k-points, that structure's gap is zero in r²SCAN.", "No lower state came from starting with parallel spins."]}, "run_times": {"relaxation_and_ground_state": ["The learned potential PET-OMat, first guess at the structure, which DFT may not use (12 atoms): 10 s on 4 vCPUs (AMD EPYC).", "r²SCAN single point, 5 runs (12 atoms): from 10 s (100 k-points, spin-polarised) to 22 s (256 k-points, spin-polarised, light settings) on 4 vCPUs (AMD EPYC), summing to 66 s.", "r²SCAN relaxation (12 atoms, 256 k-points, 5 steps): 9 s on 16 vCPUs (AMD EPYC).", "r²SCAN single point with band energies (12 atoms, 324 k-points, bands at 170 k-points): 11 s on 16 vCPUs (AMD EPYC).", "r²SCAN single point with density of states (12 atoms, 128 k-points, 1,024-point k-mesh for the density of states): 12 s on 4 vCPUs (AMD EPYC).", "r²SCAN+SOC single point with density of states (12 atoms, 128 k-points, 1,024-point k-mesh for the density of states): 35 s on 16 vCPUs (Intel Xeon).", "Together these used 21 vCPU-minutes."]}}